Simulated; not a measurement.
{"formula": "Tl2FeCl3F", "space_group": "Immm", "property": "relaxed structure and formation energy", "method": {"name": "r²SCAN+U+rVV10 (U = 2.5 eV on Fe)", "program": "our DFT code", "known_error": "On oxides and halides with a U in our tests, it missed measured formation enthalpies by 0.03 eV per atom and volumes by 2% on average. Its competing phases and elements may have used any of our builds. Put on one zero, their energies agreed within 0.13 meV per atom in nine of ten, but about one magnetic run in fifty ended in another state."}, "notes": ["A learned potential took the relaxation's first steps, and DFT finished it. No distortion of lower symmetry was looked for, except any that an order of spins or orbitals brings, so the crystal may be unstable against one.", "The values with spin–orbit coupling rest on a further run, with no atom moved and the spins started along c. All the others leave it out. In our tests on six compounds, our DFT code and VASP differed by 0.01 eV per atom on average in the coupling's effect on the formation energy.", "The hull is built from a list of measured and predicted phases of these elements, in the same method. Most of those were relaxed by a learned potential and then loosely by DFT, which in a few left the potential's cell as it was.", "The energies of the metals with a U, and of O₂, F₂ and Cl₂, each have a shift that is fitted to measured formation enthalpies.", "In our tests on fluorides of Cr and Co, the method favoured the metal's higher valence by about 0.2 eV per metal atom, which bears on the energy above the hull.", "A label such as Cl1 counts that element's sites, in the structure's order.", "The formation energy is relative to hcp Tl, Fe's fitted energy, Cl₂'s fitted energy and F₂'s fitted energy.", "Our list of phases has no other structure of this formula, so none was compared.", "Its gap is called direct or indirect in the zone of the magnetic cell, which is twice as large as the crystal's primitive cell and folds its bands.", "In our tests on five chlorides and bromides, the gap in r²SCAN with a U was up to 1.5 eV too narrow. We have tested no fluoride, whose gap may be several eV too narrow.", "With spin–orbit coupling a gap in r²SCAN+U+rVV10 is usually too narrow, so it needn't be nearer the real one than the gap without.", "r²SCAN+U+rVV10 can choose the wrong magnetic order, or give one to a crystal that really has none."], "caution": "Some of these results are doubtful; see the notes after them.", "values": {"formation_energy_eV_per_atom": -1.482, "energy_above_hull_meV_per_atom": 0, "band_gap_eV": 2.36, "gap_is_direct": true, "least_direct_gap_eV": 2.36, "density_g_per_cm3": 5.9, "volume_Å3_per_atom": 23.7, "magnetic_order": "antiferromagnetic", "kind_of_order_is_decided_in_this_method": true, "net_moment_μB_per_formula_unit": 0.0, "formation_energy_with_spin_orbit_eV_per_atom": -1.43, "band_gap_with_spin_orbit_eV": 2.09, "dimensions_of_bonding": 3, "is_polar": false, "nearest_neighbours_Å": {"Fe–F": 1.99, "Fe–Cl": 2.52, "Tl–Cl": 3.17}, "neighbours": {"Tl": "7 Cl (2 at 3.17, 1 at 3.22 and 4 at 3.23 Å)", "Fe": "2 F at 1.99 Å (180° apart) and 4 Cl (2 at 2.52 and 2 at 2.54 Å) [FeF₂Cl₄ octahedron]", "Cl1": "2 Fe at 2.54 Å (180° apart) and 4 Tl at 3.17 Å", "Cl2": "1 Fe at 2.52 Å and 5 Tl (1 at 3.22 and 4 at 3.23 Å)", "F": "2 Fe at 1.99 Å (180° apart)"}, "shortest_distances_of_other_pairs_Å": {"Tl–F": 3.54, "Tl–Tl": 3.97, "Fe–Fe": 3.97}, "lowest_mixture_of_other_formulas": [{"formula": "TlCl", "space_group": "Pm-3m", "share_of_atoms": 0.429, "formation_energy_eV_per_atom": -1.158, "structure_is_from": "the Materials Project"}, {"formula": "TlFeCl3", "space_group": "Pnma", "share_of_atoms": 0.357, "formation_energy_eV_per_atom": -1.23, "structure_is_by_analogy": true}, {"formula": "FeF2", "space_group": "P4_2/mnm", "share_of_atoms": 0.214, "formation_energy_eV_per_atom": -2.537, "structure_is_from": "the Materials Project"}], "energy_above_that_mixture_meV_per_atom": -2}, "structure": {"cell": {"a": 3.974, "b": 5.081, "c": 16.435}, "sites": [["Tl", "4i", 0, 0, 0.3496], ["Fe", "2a", 0, 0, 0], ["Cl", "2d", 0.5, 0, 0.5], ["Cl", "4i", 0, 0, 0.1535], ["F", "2b", 0, 0.5, 0.5]], "relaxed_in": "r²SCAN+U+rVV10 (U = 2.5 eV on Fe)", "before_relaxation": {"source": "a calculated one from the Alexandria database", "space_group": "Immm", "cell": {"a": 4.086, "b": 5.187, "c": 16.837}, "sites": [["Tl", "4i", 0, 0, 0.351], ["Fe", "2a", 0, 0, 0], ["Cl", "2d", 0.5, 0, 0.5], ["Cl", "4i", 0, 0, 0.1518], ["F", "2b", 0, 0.5, 0.5]]}}, "notes_on_the_results": {"notes": ["Through its 7 Cl, Tl shares faces with 2 Tl, edges with 7 Tl and 4 Fe, and corners with 6 Tl and 1 Fe. Through its 4 Cl and 2 F, Fe shares edges with 8 Tl, and corners with 2 Tl and 4 Fe (Fe–F/Cl–Fe 180°).", "Occupations of the d shells' natural orbitals, out of 1 for each spin, with U = 2.5 eV on Fe: Fe, majority 1.00 × 3, 0.99 × 2 and minority 0.99, 0.12, 0.08, 0.03 × 2.", "The electrons with a U may settle in several states, and this is the lowest that a search found in this cell."]}, "run_times": {"relaxation_and_ground_state": ["The learned potential PET-OMat, first guess at the structure, which DFT may not use (7 atoms): 8 s on 4 vCPUs (AMD EPYC).", "Our DFT code, r²SCAN+U+rVV10 single point, 14 runs: from 6 s (7 atoms, 36 k-points, light settings) to 20 s (14 atoms, 30 k-points, spin-polarised, light settings) on 4 vCPUs (Intel Xeon), summing to 3.1 min.", "Our DFT code, r²SCAN+U+rVV10 search for the lowest filling of the orbitals, 2 runs (spin-polarised, light settings): 23 s (14 atoms, 12 k-points) and 28 s (7 atoms, 15 k-points) on 4 vCPUs (Intel Xeon).", "Our DFT code, r²SCAN+U+rVV10 relaxation, 3 runs (spin-polarised): from 15 s (7 atoms, 64 k-points, 6 steps) to 26 s (14 atoms, 135 k-points, 4 steps) on 16 vCPUs (Intel Xeon), summing to 57 s.", "Our DFT code, r²SCAN+U+rVV10 single point with band energies, 3 runs (14 atoms, spin-polarised): from 4 s (20 k-points, bands at 11 k-points) to 38 s (135 k-points, bands at 69 k-points) on 16 vCPUs, summing to 60 s.", "Our DFT code, r²SCAN+U+rVV10+SOC single point with band energies, 2 runs (14 atoms, 20 k-points): 23 s (bands at 11 k-points) and 55 s (with a search for the band edges over many further k-points) on 16 vCPUs (Intel Xeon).", "Together these used 68 vCPU-minutes."]}}